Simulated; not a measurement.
{"title": "The residual resistivity of CaSi2 (space group R-3m) with Ca on sites of Si, 6.1 for each 100 of all its sites, which is 9% of its Si sites", "composition, at.%": {"Ca": 39.4, "Si": 60.6}, "the perfect crystal": "CaSi2 (space group R-3m), R-3m (166)", "series": ["The residual resistivity of CaSi2 (space group R-3m) with Ca on sites of Si", "The residual resistivity of CaSi2 (space group R-3m) with defects, about 6 for each 100 of all the crystal's sites", "The residual resistivity of silicides with the other element on sites of Si, about 6 for each 100 of all the crystal's sites"], "method": "The Kubo–Greenwood formula, summed by our own script on the levels and velocities of plane-wave PAW DFT in VASP 6.6.1, in r²SCAN, PBEsol and LDA, all on structures that PBEsol relaxed at 400 eV on 2×2×2 k-points. Each method has one self-consistent run on each cell, on 8 other inequivalent k-points, at 400 eV, with a Gaussian smearing of 0.1 eV and the PBE PAW datasets Si and Ca_sv. The runs have no spin, and no moments were tried. A periodic cell conducts perfectly by itself, so each one's conductivity, as a mean over directions, was summed with an added scattering rate η of 0.1 to 0.5 eV (a Lorentzian's half width), and fitted to 1/(ρ + aη) + cη. The result is the cells' mean ρ, and the extrapolation is our own. The atoms are at rest, so it leaves out phonons, as well as grain boundaries, surfaces, spin–orbit coupling and localisation beyond the cell.", "structures found by": "Three supercells of different shapes each had 66 Ca and 132 Si sites. In each, 12 random Si atoms were replaced by Ca. Each cell was shaken and relaxed on the learned potential PET-MAD, and PBEsol then relaxed its atoms and its cell. The disorder is frozen in, and wasn't annealed. We didn't calculate whether the crystal would hold so much, or would hold it in this form, so a real film may instead have other defects, clusters or a second phase.", "our tests": "We compared about 680 of our results with about 3 defects for each 100 sites, in PBEsol, with the dilute limit by another method and program, which they needn't match exactly. In hosts with ample carriers, about 530 defects with no spin gave a median of 0.99 times that limit, with four fifths between 0.78 and 1.22 times, and all between 0.3 and 2.5. Another 70 weak scatterers, whose limit is under 5 µΩ·cm, gave 0.8 to 2.3 times, and 34 that were run with spin 0.2 to 1.9. In semimetals and other hosts with few carriers, 46 gave 0.1 to 3.3 times. That leaves out the cases that we call unresolved and ten whose guests lay in another place, and no larger amount was compared. The functionals share these errors, so their spread is no bound on them.", "lab check": "This method narrowly passed its lab check on crystals. r²SCAN (or PBEsol, for three with moments) was off by a factor of 1.32 on average, where our limit for passing is 1.35, against the measured residual resistivities of 21 crystals with 2 to 26% of vacancies or solutes. It gave 0.6 to 1.3 times the measured value, but 3.5 times for one nitride whose perfect crystal is unstable. It put in the right order all ten pairs that differ only in amount, and whose measured values differ by over 20%. None had interstitials or exchanged atoms, and none was of NiAl, TiN, Ru, Mo, Rh or Ir.", "doubts": ["Some of these results are doubtful; see the notes after them."], "results": {"r²SCAN": {"the residual resistivity, in µΩ·cm": 494, "the same from each cell alone, µΩ·cm": [457, 450, 575], "the same from η of 0.2 to 0.6 eV, µΩ·cm": 515, "the same for the perfect crystal, which should give zero, µΩ·cm": 0.5, "states at the Fermi level, per eV and atom": 0.23, "the perfect crystal's states there": 0.15}, "PBEsol": {"the residual resistivity, in µΩ·cm": 378, "the same from each cell alone, µΩ·cm": [358, 336, 440], "the same from η of 0.2 to 0.6 eV, µΩ·cm": 395, "the same for the perfect crystal, which should give zero, µΩ·cm": 0.7, "states at the Fermi level, per eV and atom": 0.28, "the perfect crystal's states there": 0.19}, "LDA": {"the residual resistivity, in µΩ·cm": 385, "the same from each cell alone, µΩ·cm": [368, 345, 442], "the same from η of 0.2 to 0.6 eV, µΩ·cm": 402, "the same for the perfect crystal, which should give zero, µΩ·cm": 0.8, "states at the Fermi level, per eV and atom": 0.28, "the perfect crystal's states there": 0.18}}, "the methods' range, as % of their mean": 28, "the resistivity over the number of defects for each 100 of all the sites, µΩ·cm": {"r²SCAN": 82, "PBEsol": 62, "LDA": 64}, "each element's rough share of the states at the Fermi level within the atoms' spheres, in r²SCAN, %": {"Ca": 51, "Si": 49}, "the relaxed cells, in PBEsol": {"density, g/cm³": 2.44, "the perfect crystal's density, g/cm³": 2.5, "swelling over the perfect crystal with as many sites, % by volume (unsure by 0.5 points or more)": 4.7, "the largest principal strain of any cell against the perfect crystal, at equal volumes, % (unsure by up to 2 points)": 3.5, "rms move of the atoms from their sites, Å": 0.58, "shortest and typical distance from an atom of the first element to the nearest of the second, Å": {"Ca–Ca": [2.95, 3.44], "Ca–Si": [2.67, 2.91], "Si–Si": [2.31, 2.38]}}, "the first cell": {"vectors, Å": [[7.965, -9.211, 9.918], [10.015, -7.895, -9.818], [11.96, 13.659, -0.149]], "atoms, Å": [["Si", 2.07, 1.25, -0.38], ["Si", 9.75, -7.97, 0.2], ["Si", 10.35, -8.01, -4.57], ["Si", 12.23, -6.88, -5.45], ["Si", 9.85, -5.7, -0.51], ["Si", 17.96, -14.76, 0.16], ["Si", 7.86, -6.9, 5.35], ["Si", 9.86, -5.75, 4.41], ["Si", 8.0, -2.31, -0.41], ["Si", 15.98, -11.25, 0.71], ["Si", 6.07, -3.42, 5.41], ["Si", 7.96, -2.22, 4.42], ["Si", 5.99, 1.24, -0.54], ["Si", 13.8, -7.86, 0.06], ["Si", 14.1, -8.03, -4.38], ["Si", 16.04, -6.91, -5.34], ["Si", 17.93, -12.39, -0.18], ["Si", 7.96, -4.55, 0.35], ["Si", 8.32, -4.58, -4.42], ["Si", 10.25, -3.46, -5.5], ["Si", 15.98, -9.0, -0.12], ["Si", 6.05, -1.07, 0.27], ["Si", 13.27, -10.8, 5.39], ["Si", 13.75, -5.59, -0.5], ["Si", 4.07, 1.69, 0.82], ["Si", 11.84, -5.4, 5.83], ["Si", 13.52, -5.42, 4.16], ["Si", 11.93, -2.25, -0.3], ["Si", 20.15, -11.56, 0.09], ["Si", 9.91, -3.44, 5.34], ["Si", 11.86, -2.23, 4.39], ["Si", 9.97, 1.15, -0.51], ["Si", 18.04, -7.85, 0.38], ["Si", 18.01, -7.91, -4.35], ["Si", 9.94, 1.13, 4.52], ["Si", 8.19, 4.49, -0.57], ["Si", 15.68, -4.45, 0.17], ["Si", 15.97, -4.66, -4.42], ["Si", 17.97, -3.56, -5.33], ["Si", 11.77, -4.5, 0.18], ["Si", 12.13, -4.63, -4.52], ["Si", 14.08, -3.5, -5.45], ["Si", 20.01, -9.2, -0.28], ["Si", 9.93, -1.1, 0.29], ["Si", 10.38, -1.27, -4.56], ["Si", 12.37, -0.02, -5.42], ["Si", 17.79, -5.52, -0.19], ["Si", 8.0, 2.24, 0.23], ["Si", 15.78, -2.17, -0.34], ["Si", 6.1, 5.39, 0.07], ["Si", 13.85, -3.3, 5.27], ["Si", 15.78, -2.09, 4.42], ["Si", 22.2, -8.25, -0.02], ["Si", 11.88, -0.02, 5.37], ["Si", 13.86, 1.1, 4.35], ["Si", 12.18, 4.48, -0.53], ["Si", 18.16, -6.07, 2.14], ["Si", 19.99, -4.53, -4.33], ["Si", 11.93, 4.54, 4.49], ["Si", 10.02, 7.9, -0.46], ["Si", 18.0, -1.34, 0.14], ["Si", 18.17, -1.35, -4.54], ["Si", 14.16, -1.55, 9.5], ["Si", 13.83, -0.87, 0.07], ["Si", 14.17, -1.27, -4.48], ["Si", 16.19, -0.36, -5.46], ["Si", 22.23, -5.85, -0.31], ["Si", 11.69, 2.38, 0.56], ["Si", 12.31, 1.95, -3.96], ["Si", 14.05, 2.13, -5.52], ["Si", 10.19, 5.61, 0.22], ["Si", 17.75, -3.22, 5.29], ["Si", 19.62, -1.98, 4.21], ["Si", 18.03, 1.04, -0.35], ["Si", 18.05, 1.18, -9.79], ["Si", 15.86, 0.13, 5.33], ["Si", 17.78, 1.25, 4.35], ["Si", 15.91, 4.52, -0.45], ["Si", 22.77, -3.71, 0.64], ["Si", 13.93, 3.34, 5.26], ["Si", 15.91, 4.55, 4.29], ["Si", 13.96, 7.96, -0.42], ["Si", 22.05, -1.11, -4.34], ["Si", 24.05, -0.08, -5.3], ["Si", 12.03, 11.31, -0.49], ["Si", 19.98, 2.32, 0.13], ["Si", 22.16, 3.29, -5.51], ["Si", 16.06, 2.23, 0.25], ["Si", 16.26, 1.96, -4.66], ["Si", 17.69, 3.37, -6.06], ["Si", 24.49, -2.47, -0.37], ["Si", 14.0, 5.69, 0.34], ["Si", 13.64, 6.36, -4.7], ["Si", 15.81, 7.05, -5.31], ["Si", 21.97, 0.98, -0.04], ["Si", 11.98, 9.05, 0.29], ["Si", 19.72, 0.12, 5.33], ["Si", 21.74, 1.13, 4.46], ["Si", 19.83, 4.53, -0.83], ["Si", 28.02, -4.59, -0.15], ["Si", 17.9, 3.46, 5.22], ["Si", 19.88, 4.5, 4.3], ["Si", 17.94, 7.97, -0.48], ["Si", 25.17, -0.68, 1.12], ["Si", 16.05, 6.77, 5.36], ["Si", 5.97, -5.7, 4.45], ["Si", 4.04, -2.34, -0.21], ["Si", 11.91, -11.21, 0.31], ["Si", 24.07, 2.21, -4.47], ["Si", 14.05, -10.35, -5.24], ["Si", 17.93, 5.68, 0.13], ["Si", 17.05, 5.21, -4.39], ["Si", 8.53, -6.69, -5.49], ["Si", 14.0, -12.46, -0.04], ["Si", 15.96, 9.06, 0.32], ["Si", 15.93, 9.23, -4.39], ["Si", 6.13, -3.85, -5.13], ["Si", 11.8, -8.97, -0.45], ["Si", 2.03, -1.15, 0.3], ["Si", 9.99, -10.2, 5.34], ["Ca", 11.95, -6.82, -2.41], ["Ca", 10.1, -7.88, -7.71], ["Ca", 9.42, -5.7, 7.42], ["Ca", 7.89, -6.84, 2.31], ["Ca", 17.99, -10.17, -2.24], ["Ca", 6.03, -3.44, 2.32], ["Ca", 15.92, -6.84, -2.23], ["Ca", 4.06, -0.45, 2.49], ["Ca", 10.08, -3.42, -2.37], ["Ca", 16.14, -13.67, 2.41], ["Ca", 7.94, -0.14, -2.37], ["Ca", 13.8, -9.84, 2.05], ["Ca", 15.85, -10.95, 4.3], ["Ca", 14.75, -5.85, 6.83], ["Ca", 11.7, -6.64, 1.95], ["Ca", 11.93, -2.44, 7.45], ["Ca", 9.92, -3.38, 2.28], ["Ca", 20.01, -6.82, -2.16], ["Ca", 7.99, 0.02, 2.32], ["Ca", 17.76, -3.44, -2.32], ["Ca", 16.04, -4.65, -7.51], ["Ca", 13.94, -3.37, -2.36], ["Ca", 12.08, -4.6, -7.66], ["Ca", 12.14, -5.58, 8.82], ["Ca", 11.84, -0.36, -2.37], ["Ca", 18.43, -10.36, 2.22], ["Ca", 10.28, 3.49, -2.37], ["Ca", 15.34, -6.59, 2.14], ["Ca", 17.65, -7.7, 4.63], ["Ca", 19.79, -4.9, 4.31], ["Ca", 15.98, -2.35, 7.45], ["Ca", 13.73, -3.18, 2.1], ["Ca", 13.88, 0.76, 7.42], ["Ca", 11.88, 0.03, 2.27], ["Ca", 13.72, 1.77, -1.19], ["Ca", 22.28, -3.57, -2.32], ["Ca", 9.85, 3.44, 2.41], ["Ca", 20.1, -0.4, -1.95], ["Ca", 18.05, -1.3, -7.74], ["Ca", 19.86, 0.98, -5.06], ["Ca", 16.28, -0.19, -2.46], ["Ca", 14.18, -1.34, -7.71], ["Ca", 14.39, 4.07, -3.2], ["Ca", 20.56, -7.38, 2.02], ["Ca", 11.88, 6.97, -2.48], ["Ca", 17.32, -3.27, 2.31], ["Ca", 19.99, -3.77, 0.6], ["Ca", 17.88, 1.06, 7.53], ["Ca", 15.86, 0.02, 2.18], ["Ca", 15.97, 4.27, 7.17], ["Ca", 13.93, 3.38, 2.23], ["Ca", 24.02, -0.05, -2.17], ["Ca", 12.07, 6.75, 2.35], ["Ca", 22.41, -1.36, 2.16], ["Ca", 22.09, 3.18, -2.36], ["Ca", 20.04, 2.61, -7.97], ["Ca", 19.81, 4.42, -4.51], ["Ca", 17.66, 3.2, -2.28], ["Ca", 16.04, 1.55, -7.68], ["Ca", 25.26, -5.24, 0.35], ["Ca", 15.9, 6.97, -2.32], ["Ca", 23.02, -4.63, 3.34], ["Ca", 13.96, 10.29, -2.42], ["Ca", 19.59, 0.3, 2.23], ["Ca", 19.96, 4.46, 7.42], ["Ca", 17.93, 3.47, 2.14], ["Ca", 16.03, -13.34, -2.34], ["Ca", 15.97, 6.8, 2.24], ["Ca", 13.98, -10.18, -2.15], ["Ca", 14.0, 10.13, 2.24], ["Ca", 7.84, -6.68, -2.45], ["Ca", 18.04, 6.28, -7.11], ["Ca", 27.26, -1.93, -0.33], ["Ca", 5.98, -3.4, -2.21], ["Ca", 24.07, 1.31, 2.83], ["Ca", 3.92, -0.21, -2.1], ["Ca", 21.73, 3.54, 2.11], ["Ca", 12.29, -8.14, 4.88]]}, "notes_on_the_results": {"doubts": ["Above about 300 µΩ·cm, localisation and the functionals' too small gaps matter, so the true value may be far higher.", "In the relaxation up to 17% of a cell's atoms on sites moved by over 0.6 Å, so the lattice has partly rebuilt itself, and the name says only how it began.", "A cell changed its shape by 3%, which a film's surroundings might not allow."]}, "run_times": ["relaxations with the learned potential PET-MAD, and not DFT, 4 runs (198 atoms): 43 to 74 s each on 4 vCPUs (AMD EPYC, Intel Xeon).", "PBEsol relaxation, in VASP, 7 runs (198 atoms): 457 to 5,164 s each on 32 vCPUs (AMD EPYC, Intel Xeon).", "r²SCAN single point with optical matrix elements, in VASP, 6 runs (198 atoms): 2,843 to 6,600 s each on 32 vCPUs (AMD EPYC).", "PBEsol single point with optical matrix elements, in VASP, 6 runs (198 atoms): 995 to 2,880 s each on 32 vCPUs (AMD EPYC, Intel Xeon).", "LDA single point with optical matrix elements, in VASP, 6 runs (198 atoms): 1,051 to 2,390 s each on 32 vCPUs (AMD EPYC)."]}